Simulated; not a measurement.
{"formula": "C6H8FNO2", "space_group": "P4_1", "property": "spin–orbit splittings at the band edges", "method": {"name": "r²SCAN with spin–orbit coupling", "program": "dft", "known_error": "In our tests on 11 semiconductors with no atom heavier than tellurium, r²SCAN's split-off energies were typically 5% under the measured ones (in Carrier and Wei, arXiv:cond-mat/0403409), while its gaps are usually too narrow, and its spin splittings have had only one test against measurement (Sakano et al., arXiv:1205.3005)."}, "notes": ["The bands, and so the gap, were made self-consistent with spin–orbit coupling, with no atom moved.", "Coordinates of k are in the reciprocal axes of the conventional cell.", "The remaining notes are on the crystal's structure and ground state.", "In a crystal of molecules, the gap in r²SCAN+rVV10 was typically 35 to 45% narrower than by G₀W₀ in our tests."], "caution": "The crystal's structure or ground state is in some doubt; see the notes after the results.", "values": {"r²SCAN_gap_without_the_coupling_eV": 5.99, "r²SCAN_gap_with_the_coupling_eV": 5.99, "valence_top_at": "near k = (0.08, 0, 0)", "conduction_bottom_at": "near k = (0.04, 0.25, 0)", "valence_spin_splitting_meV": 0, "valence_spin_splitting_coefficient_α_eV_Å": "under 0.05", "conduction_spin_splitting_meV": 0}, "structure": {"cell": {"a": 6.477, "c": 13.761}, "sites": [["C", "4a", 0.0344, 0.331, 0], ["C", "4a", 0.0763, 0.6605, 0.9663], ["C", "4a", 0.0903, 0.2556, 0.5345], ["C", "4a", 0.1157, 0.6315, 0.5836], ["C", "4a", 0.1783, 0.4143, 0.6016], ["C", "4a", 0.2743, 0.5858, 0.0159], ["H", "4a", 0.0198, 0.176, 0.9708], ["H", "4a", 0.1128, 0.5639, 0.7278], ["H", "4a", 0.1089, 0.7701, 0.9087], ["H", "4a", 0.2145, 0.1865, 0.4915], ["H", "4a", 0.2299, 0.7511, 0.596], ["H", "4a", 0.2996, 0.6586, 0.0864], ["H", "4a", 0.3331, 0.3847, 0.6283], ["H", "4a", 0.4075, 0.6108, 0.9688], ["O", "4a", 0.0035, 0.5254, 0.4238], ["O", "4a", 0.2425, 0.3667, 0.027], ["N", "4a", 0.0332, 0.5194, 0.6674], ["F", "4a", 0.0005, 0.092, 0.5882]], "relaxed_in": "r²SCAN+rVV10", "starting_structure": "a measured one from the Crystallography Open Database"}, "ground_state": {"method": "r²SCAN+rVV10", "program": "dft", "energy_above_hull_meV_per_atom": 366, "magnetic_order": "none"}, "notes_on_the_results": {"notes": ["Without the coupling, neither edge is a threefold level that lies clear of the other bands, so no split-off energy is given.", "Spins at the valence edge: the band's two branches lie within 1 meV of each other. Near Γ they have no splitting that is linear in k, or one with a coefficient under 0.05 eV Å.", "Spins at the conduction edge: the band's two branches lie within 1 meV of each other. The edge is a valley away from the k-points at which time reversal makes them meet, so it has no linear coefficient.", "The remaining notes are on the crystal's structure and ground state.", "Its volume ends 5% smaller than in the measured structure from which it began. The calculation leaves out thermal and zero-point expansion.", "Another structure of this formula, a measured one (COD 4025406) in space group P2_12_12_1, lies 7 meV per atom below the crystal."]}, "run_times": {"this_property": ["r²SCAN single point (72 atoms, 16 k-points): 43 s on 4 vCPUs (Intel Xeon).", "r²SCAN single point (72 atoms, 64 k-points): 20 s on 16 vCPUs (Intel Xeon).", "r²SCAN single point with band energies, 3 runs (72 atoms, 16 k-points): from 21 s (bands at 17 k-points) to 25 s (bands at 16 k-points) on 16 vCPUs (Intel Xeon), summing to 68 s.", "r²SCAN+SOC single point with band energies (72 atoms, 16 k-points, with a search for the band edges over many further k-points): 3.7 min on 16 vCPUs (Intel Xeon).", "Together these used 85 vCPU-minutes."]}}